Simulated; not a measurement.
{"formula": "CdCON2H4Cl2", "space_group": "P-1", "property": "point defect", "of": {"defect": "S on Cl's site", "site": ["Cl", "2i", 0.19, 0.695, 0.9894]}, "method": {"name": "r²SCAN+rVV10 supercell at one k-point, searched from several starting structures in PBEsol, corrected for its size, and set against HSE06's band edges", "program": "VASP 6.6.1, with our DFT code for the band edges and the permittivity, and pydefect 0.10.1 for the correction", "known_error": "Twenty-four acceptors' levels were 0.26 eV from measured ones on average, and mostly too deep; formation energies were 0.5 eV off for Schottky and Frenkel pairs, nearly all in halides, and a like calculation of neutral oxygen vacancies was 0.8 eV off."}, "notes": ["Charges from +1 to −1 were calculated, in a supercell of 88 atoms whose images lie 10.4 Å apart. There, at one mean-value k-point, away from Γ, VASP relaxed eleven defect structures with PBEsol, and then, with r²SCAN+rVV10, the best at each charge that the defect held. A relaxation stops, often at its first step in the second functional, once it is predicted to gain under 4 meV more in the first or 8 meV in the second, and that gain is counted. One that runs out of steps may have up to 50 meV left. The size correction (after Kumagai and Oba) uses a static permittivity of 4.6 to 6.9 by axis. Of two sites it is on the one that is lowest at a charge of −1, by 0.53 eV in PBEsol. Its other charges were started only there, and on another site its levels may differ.", "The remaining notes are on the crystal's structure and ground state.", "The gap in r²SCAN+rVV10 is typically 20 to 30% too narrow, by our tests."], "caution": "Some of these results are doubtful; see the notes after them.", "values": {"host_band_gap_eV": 5.25, "stable_charges": [1, 0, -1], "transition_levels": [{"charges": "+1/0", "above_valence_band_eV": 0.53, "below_conduction_band_eV": 4.73}, {"charges": "0/-1", "above_valence_band_eV": 1.66, "below_conduction_band_eV": 3.6}], "formation_energy_with_fermi_level_at_valence_band_top_eV": {"+1": 1.28, "0": 1.81, "-1": 3.46}, "formation_energy_with_fermi_level_in_mid_gap_eV": 0.83, "growth_for_these_energies": {"chemical_potentials_from_elements_at_0_K_eV": {"S": -0.66, "Cl": -1.72}, "in_equilibrium_with": ["the phases into which the crystal would decompose, in its place", "solid NH₄Cl from the Materials Project", "solid Cd(NH₃)₂Cl₂ from the Materials Project", "solid NH₄CdCl₃ from the Materials Project", "solid CdS from the Materials Project"]}, "unpaired_electrons": {"+1": 2, "0": 1, "-1": 0}, "capture_of_a_carrier": {"charge_before": 0, "captures": "electron", "zero_phonon_line_eV": 3.6, "relaxation_energy_eV": 0.86, "mean_phonon_energy_meV": 51, "huang_rhys_factor": 16.7, "classical_barrier_to_nonradiative_capture_eV": 2.2, "emission_peak_if_radiative_eV": 2.74, "emission_width_at_300_K_eV": 0.57}}, "structure": {"cell": {"a": 3.739, "b": 8.072, "c": 9.648, "alpha": 76.63, "beta": 85.81, "gamma": 83.45}, "sites": [["Cd", "2i", 0.2633, 0.3823, 0.1828], ["C", "2i", 0.3221, 0.9713, 0.3135], ["O", "2i", 0.2145, 0.1228, 0.3245], ["N", "2i", 0.2288, 0.8386, 0.4151], ["N", "2i", 0.4802, 0.0613, 0.8011], ["H", "2i", 0.0828, 0.8579, 0.5041], ["H", "2i", 0.3343, 0.7182, 0.4134], ["H", "2i", 0.3727, 0.182, 0.801], ["H", "2i", 0.3698, 0.964, 0.8697], ["Cl", "2i", 0.19, 0.695, 0.9894], ["Cl", "2i", 0.2933, 0.5015, 0.6816]], "relaxed_in": "r²SCAN+rVV10", "starting_structure": "a measured one from the Crystallography Open Database"}, "ground_state": {"method": "r²SCAN+rVV10", "program": "our DFT code", "energy_above_hull_meV_per_atom": 11, "magnetic_order": "none"}, "notes_on_the_results": {"notes": ["Aligned by the mean electrostatic potential, HSE06's valence-band top lies 0.66 eV below r²SCAN+rVV10's, and its conduction-band bottom 0.32 eV above r²SCAN+rVV10's, whose gap is 4.28 eV with the supercell's settings. Unless it is said below, a deep level stays put while those edges move, so its depth changes by that edge's shift.", "At a charge of −1, it has 1 H at 2.33 Å and 3 Cd at 2.48 to 2.55 Å, where Cl had 1 H at 2.36 Å and 3 Cd at 2.65 to 2.77 Å. At a charge of 0, with one unpaired electron and 70% of the atoms' spin on one S, it has 1 H at 2.48 Å and 3 Cd at 2.59 to 2.63 Å, where Cl had 1 H at 2.36 Å and 3 Cd at 2.65 to 2.77 Å. At a charge of +1, with two unpaired electrons and 59% of the atoms' spin on one S, it has 1 H at 2.41 Å and 3 Cd at 2.70 to 2.99 Å, where Cl had 1 H at 2.36 Å and 3 Cd at 2.65 to 2.77 Å.", "By these energies the crystal can't form from Cl₂, H₂, N₂ and O₂ at 1000 K and 1 bar (−1.20 eV for Cl, −0.71 eV for H, −1.03 eV for N and −1.10 eV for O), so, of the growths that its competing phases allow, the one that needs the least of those gases is taken, whether or not it is the best. These energies put the crystal 8 meV per atom above its competing phases of other formulas, which is within the functional's error, so it is taken as level with them, which narrows the chemical potentials' range or fixes them.", "At a charge of 0 the defect can capture an electron from the conduction-band bottom, which frees 3.60 eV. The atoms then move, by 4.2 amu^½ Å in mass-weighted distance, and give 0.86 eV to phonons, so the emission peaks at 2.74 eV. Of that relaxation, 0.31 eV is the correction for the cell's size, mostly for the ions' polarisation beyond it. The motion and its forces are only those within the cell. By the forces that set off that motion, the phonons' mean energy is 51 meV, and so the Huang–Rhys factor is 17. That makes the band 0.49 eV wide at half its height in the cold, and 0.57 eV at 300 K. The two states' parabolas cross 2.2 eV up, which is the classical barrier to capture without light. Any error in HSE06's gap passes into these energies. Stiff modes rule the phonons' mean energy, so the Huang–Rhys factor is a lower bound. The electron is taken from its band's edge, though by this method it first traps itself in this crystal, by 0.65 eV, which would lower the zero-phonon line by as much. In our tests in GaN, this method's emission peaks were 0.15 to 0.9 eV too low.", "With the Fermi level less than 1.79 eV below the conduction-band bottom its energy is below zero, so it would form until it had pushed the Fermi level back.", "The level (+1/0) lies inside r²SCAN's own valence band, and would leave the gap if it moved with that edge to HSE06's. By this method, the last hole at a charge of +1 is bound hardly more deeply, if at all, than one that traps itself in the perfect crystal, which gains 0.77 eV with its self-interaction avoided. So it may belong or pass to the host, and that charge may not be stable. Each charge's spin was chosen at a k-point that splits degenerate levels, and in PBEsol unless another came close there, so a higher one may be the true one. Only the nearest neighbours are listed, so longer bonds may be left out. HSE06 often makes so wide a gap too narrow, by a few tenths of an eV or, in the widest, by over 2 eV, so levels may lie further from one edge or both than is given, and one just inside the true gap may be missed. The edges' error also passes into the formation energies of charged states, and of those with a shallow or localised carrier."]}, "run_times": {"this_property": ["Our DFT code, r²SCAN single point (22 atoms, 36 k-points): 17 s on 4 vCPUs (AMD EPYC).", "Our DFT code, r²SCAN single point (22 atoms, 144 k-points): 12 s on 16 vCPUs (AMD EPYC).", "Our DFT code, r²SCAN single point with band energies, 2 runs (22 atoms, 36 k-points): 7 s (bands at 29 k-points) and 14 s (bands at 131 k-points) on 16 vCPUs (AMD EPYC).", "Our DFT code, HSE06 single point with band energies (22 atoms, 20 k-points, bands at 2 k-points): 46 s on 16 vCPUs (AMD EPYC).", "Our DFT code, r²SCAN single point with band energies (22 atoms, 96 k-points, bands at 4 k-points): 9 s on 16 vCPUs (AMD EPYC).", "Our DFT code, r²SCAN DFPT Γ-point phonons, permittivity and Born charges with their ground state (22 atoms, 36 k-points, further k-points of its own for the field's response): 41 s on 16 vCPUs (AMD EPYC).", "pydefect, finite-size charge corrections, 12 runs: 2 to 3 s each on 4 vCPUs, summing to 26 s.", "Its runs, timed or not, include those on the perfect crystal, and any on an element, but not those behind its hull of competing phases."]}}